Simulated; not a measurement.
{"formula": "TlBiTe2", "space_group": "R-3m", "property": "point defect", "of": {"defect": "N on Te's site"}, "method": {"name": "HSE06 supercell at one k-point, with the atoms held where r²SCAN+rVV10 left them after a search in PBEsol, and corrected for its size", "program": "VASP 6.6.1, with our DFT code for the band gap and the permittivities, and pydefect 0.10.1 for the correction"}, "notes": ["Charges from +3 to −1 were calculated, in a supercell of 48 atoms whose images lie 12.2 Å apart. There, at one mean-value k-point, away from Γ, VASP relaxed 17 defect structures with PBEsol, and then, with r²SCAN+rVV10, the best at each charge that the defect held. A relaxation stops, often at its first step in the second functional, once it is predicted to gain under 4 meV more in the first or 8 meV in the second, and that gain is counted. One that runs out of steps may have up to 50 meV left. The size correction (after Kumagai and Oba) uses a static permittivity of 65 to 114 by axis.", "Only the nearest neighbours are listed, so longer bonds may be left out.", "A shallow level's depth isn't the hybrid's own, since the model takes its mass and permittivity from the study in r²SCAN.", "The remaining notes are on the crystal's structure and ground state.", "Without spin–orbit coupling, the gap in r²SCAN+rVV10 of a compound of Pb, Bi or Po can be far wider than the real one, as it is in PbTe and Bi₂Te₃.", "With spin–orbit coupling a gap in r²SCAN+rVV10 is usually too narrow, so it needn't be nearer the real one than the gap without."], "caution": "Some of these results are doubtful; see the notes after them.", "values": {"host_band_gap_eV": 0.67, "stable_charges": [0, -1], "transition_levels": [{"charges": "0/-1", "above_valence_band_eV": 0.0, "below_conduction_band_eV": 0.67, "kind": "shallow acceptor"}]}, "structure": {"cell": {"a": 4.522, "c": 23.504}, "sites": [["Tl", "3a", 0, 0, 0], ["Bi", "3b", 0, 0, 0.5], ["Te", "6c", 0, 0, 0.242]], "relaxed_in": "r²SCAN+rVV10", "starting_structure": "a calculated one from the Materials Project"}, "ground_state": {"method": "r²SCAN+rVV10", "program": "our DFT code", "energy_above_hull_meV_per_atom": 0, "magnetic_order": "none"}, "notes_on_the_results": {"notes": ["VASP then ran HSE06 on two of the defect's structures and on the perfect cell, with the atoms held. Those are the states that were stable in r²SCAN or might become so, and the hybrid hasn't tested any other charge. The valence-band top is the perfect cell's highest level, moved by r²SCAN's step from its k-point to the true top, and the gap of 0.7 eV is HSE06's by our DFT code. Spin–orbit coupling is left out, and may narrow that gap by up to about 1 eV.", "As the Fermi level rises through the gap, the defect's charge goes from 0 to −1. (0/−1) is shallow: no deeper state of its hole was found, and a hydrogen-like model with a calculated band mass of 0.16 free-electron masses binds it by under 0.01 eV. No positive state was found to be stable in the gap.", "Counting from the valence-band top, the study from r²SCAN+rVV10's energies, in the same gap, has (0/−1) shallow, under 0.01 eV from the valence-band top by a hydrogen-like model.", "At a charge of −1, it has 3 Bi at 2.32 Å and 1 Tl at 2.62 Å, where Te had 3 Bi at 3.15 Å and 3 Tl at 3.38 Å (of which 2 Tl are now 4.11 Å away), and lies 0.9 Å off the site, and one Tl atom has moved 1.4 Å towards the defect's site.", "In HSE06 some of the charge is in a band at a charge of 0, so that state is left out.", "These further numbers aren't settled. A state at a charge of 0 isn't counted, since some of the charge is in a band. If it is counted, then by HSE06's own states, at 0 and −1, (0/−1) lies 0.18 eV inside the valence band. The energy of so spread a hole depends on the cell. At its one k-point, the perfect crystal's highest filled level lies 0.31 eV below the valence-band top, and the hole gains up to 0.08 eV by exchange with itself."], "on_the_method": {"known_error": "Only two deep acceptors' levels were checked, which were 0.06 and 0.13 eV deeper than measured."}}, "run_times": {"this_property": ["Our DFT code, r²SCAN single point, 2 runs (4 atoms): 7 s (64 k-points) and 10 s (256 k-points) on 4 vCPUs (AMD EPYC).", "Our DFT code, r²SCAN single point with band energies, 3 runs (4 atoms, 196 k-points): from 5 s (bands at 11 k-points) to 15 s (bands at 98 k-points) on 4 vCPUs (AMD EPYC), summing to 27 s.", "Our DFT code, HSE06 single point with band energies (4 atoms, 108 k-points, bands at 2 k-points): 33 s on 16 vCPUs (AMD EPYC).", "Our DFT code, r²SCAN single point with band energies (4 atoms, 196 k-points, bands at 4 k-points): 8 s on 4 vCPUs (Intel Xeon 6975P-C).", "Our DFT code, r²SCAN DFPT Γ-point phonons, permittivity and Born charges with their ground state (4 atoms, 256 k-points, further k-points of its own for the field's response): 3.3 min on 4 vCPUs (Intel Xeon Platinum 8175M).", "pydefect, finite-size charge corrections, 18 runs: 2 to 4 s each on 4 vCPUs, summing to 49 s.", "Its runs, timed or not, include those on the perfect crystal, and the semilocal search for the defect's structures."]}}